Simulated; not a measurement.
{"formula": "Pd6Sn2Sb", "space_group": "P-62m", "property": "plasma frequency and Fermi velocity", "method": {"name": "r²SCAN", "program": "The DFT code and BoltzTraP2 26.3.1", "known_error": "In our tests on 28 metals, its plasma frequencies missed the measured ones by 13% in the median and were mostly too high, most of all in the magnets Fe and FeSn, at 1.7 and 2.6 times the measured."}, "notes": ["BoltzTraP2 interpolated the bands from 740 irreducible k-points. The sums over the Fermi surface are at 300 K, without spin–orbit coupling. The plasma frequency is Drude's, unscreened. All electrons are taken to have one mean free path λ, which isn't calculated. Correlations that make electrons heavier are left out."], "values": {"plasma_frequency_eV": 4.44, "rms_fermi_velocity_1e5_m_per_s": 7.47, "resistivity_times_mean_free_path_1e-16_ohm_m2": 19.8, "lowest_plasma_frequency_eV": 4.38, "highest_plasma_frequency_eV": 4.55, "resistivity_times_mean_free_path_along_best_axis_1e-16_ohm_m2": 18.9, "resistivity_times_mean_free_path_along_worst_axis_1e-16_ohm_m2": 20.3}, "structure": {"cell": {"a": 7.359, "c": 3.292}, "sites": [["Pd", "3f", 0.2886, 0, 0], ["Pd", "3g", 0.6241, 0, 0.5], ["Sn", "2c", "1/3", "2/3", 0], ["Sb", "1b", 0, 0, 0.5]], "relaxed_in": "r²SCAN", "starting_structure": "a calculated one from the Alexandria database"}, "ground_state": {"method": "r²SCAN", "program": "dft", "energy_above_hull_meV_per_atom": 0, "magnetic_order": "none"}, "notes_on_the_results": {"notes": ["The plasma frequency is 4.38 eV in the ab plane and 4.55 along c, with a root mean square of 4.44. On their own k-mesh, these sums have 0.23 states per eV and atom at the Fermi level.", "The resistivity times λ is 20.3 × 10⁻¹⁶ Ω m² in the ab plane and 18.9 along c, with a harmonic mean of 19.8."]}, "run_times": {"this_property": ["r²SCAN single point with band energies, 2 runs (9 atoms, 324 k-points): 26 s (bands at 64 k-points) and 40 s (bands at 132 k-points) on 4 vCPUs (AMD EPYC).", "r²SCAN single point with band energies, 5 runs (9 atoms, 324 k-points): from 23 s (bands at 315 k-points) to 37 s (bands at 320 k-points) on 16 vCPUs (AMD EPYC), summing to 2.4 min.", "BoltzTraP2, band interpolation and Boltzmann transport, 4 runs (9 atoms, 6 bands): from 9 s (64 irreducible k-points) to 12 s (740 irreducible k-points) on 4 vCPUs (AMD EPYC), summing to 41 s.", "Together these used 45 vCPU-minutes."]}}